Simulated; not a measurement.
{"formula": "Ag2ZnSnS4", "space_group": "I-42m", "property": "orbital make-up of the electronic states", "method": {"name": "r²SCAN, with Löwdin's projections of the states", "program": "our DFT code", "known_error": "In our tests on 61 crystals, our DFT code and VASP agreed within 0.05 eV on a centre and 1 point on a share nine times in ten, but another choice of orbitals often changes a share by 10 to 60% of itself, and typically moves a centre by 0.1 eV, or by 0.3 for an early metal's d and 0.7 for a metal's p."}, "notes": ["Our DFT code projects the states on free atoms' orbitals, made orthogonal by Löwdin's method, and our own script averages over energy, so counts and shares are approximate.", "A shell's centre is the mean energy of the middle 80% of its filled states, over all its element's atoms, and its marks are the means around their 10% and 90% points. Its count includes its share of the bonds, so a formally empty shell has one too.", "In our tests against measurement (in arXiv:1505.05245 and arXiv:2007.11150), r²SCAN put the d states of Zn and Cd 1.6 to 3.2 eV too high.", "Energies are from the valence-band top, and states are counted down to −12 eV, or −17 for Zn 3d, Sn 5s, Sn 5p and S 3p. A shell may have gaps between its marks, so its centre is a mean and needn't be a level. Weight in a distant band can pull a mark far out, and the centre too.", "The shares of the highest filled and the lowest empty state are means over any states that are degenerate with them. Those within 0.3 eV can differ, since a flatter band nearby can outweigh that state.", "These states are calculated without spin–orbit coupling, which would split Sn 5p.", "The remaining notes are on the crystal's structure and ground state.", "A real form can lie above another if it is made at high pressure or temperature. DFT can also misrank two forms, as r²SCAN puts rutile above anatase, and hcp Co above bcc.", "r²SCAN puts Cu's and Ag's filled d levels too high, so such a compound's gap is typically 0.6 to 1.1 eV too narrow, and can close."], "caution": "Some of these results are doubtful; see the notes after them.", "structure": {"cell": {"a": 5.48, "c": 12.211}, "sites": [["Ag", "4d", 0, 0.5, 0.25], ["Zn", "2a", 0, 0, 0], ["Sn", "2b", 0, 0, 0.5], ["S", "8i", 0.2443, 0.2443, 0.1145]], "relaxed_in": "r²SCAN", "starting_structure": "a calculated one from the Materials Project"}, "values": {"filled_shells": {"Ag 4d": {"electrons_per_atom": 9.8, "centre_eV": -3.12, "lower_mark_eV": -4.4, "upper_mark_eV": -1.3}, "Zn 3d": {"electrons_per_atom": 10.0, "centre_eV": -6.8, "lower_mark_eV": -7.0, "upper_mark_eV": -6.1}, "Sn 5s": {"electrons_per_atom": 1.2, "centre_eV": -8.94, "lower_mark_eV": -14.0, "upper_mark_eV": -5.4}, "Sn 5p": {"electrons_per_atom": 1.9, "centre_eV": null, "lower_mark_eV": null, "upper_mark_eV": -2.2}, "S 3p": {"electrons_per_atom": 4.9, "centre_eV": -3.2, "lower_mark_eV": -5.8, "upper_mark_eV": -0.7}}, "shares_within_0.3_eV_of_the_valence_band_top_percent": {"S 3p": 70, "Ag 4d": 27, "Zn 3d": 1, "Sn 5p": 1, "the rest": 2}, "shares_within_0.3_eV_of_the_conduction_band_bottom_percent": {"S 3p": 27, "Sn 5s": 20, "Ag 4d": 3, "the rest": 49}, "shares_of_the_highest_filled_state_percent": {"S 3p": 71, "Ag 4d": 26, "Zn 3d": 1, "the rest": 1}, "shares_of_the_lowest_empty_state_percent": {"Sn 5s": 21, "S 3p": 18, "Ag 4d": 2, "the rest": 59}}, "ground_state": {"method": "r²SCAN", "program": "our DFT code", "energy_above_hull_meV_per_atom": 20, "magnetic_order": "none"}, "notes_on_the_results": {"notes": ["Part of Sn 5p lies far down, among the s bands, which pull its lower mark down to −13.2 eV, and can pull its centre too, which comes out at −6.32 eV, so neither is given as a value.", "The rest of the states lies in shells that aren't named, such as most elements' outer s, or in no orbital, as between the atoms. At the conduction-band bottom it is so large that the named shells are a poor description. Most metals' empty p shells aren't projected on, so their neighbours' counts and shares take in part of that weight.", "The remaining notes are on the crystal's structure and ground state.", "The crystal lies 20 meV per atom above another structure of this formula, one from Alexandria in space group I-4."]}, "run_times": {"this_property": ["Our DFT code, r²SCAN single point with density of states (8 atoms, 6×6×6 k-mesh, 11×11×11 k-mesh for the density of states): 22 s on 16 vCPUs (Intel Xeon)."]}}